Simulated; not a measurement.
{"material": "amorphous SiO₂/largely crystalline HfO₂ with an oxide layer of 75% V and 25% Ti", "family": "dipole layers between amorphous silica and largely crystalline hafnia", "design": {"dopant": "V", "codopant": "Ti", "share": 25}, "added_cations_1e14_per_cm2": {"Ti": 1.81, "V": 5.44}, "method": "Learned potentials made this structure. NEP89 quenched the two films, and PET-MAD relaxed them, and then, with every mass set to 25 u, melted the middle of the stack at 5000 K, held it at 3200 K for 4.5 ps, cooled it to 1400 K in 9 ps and then to 100 K, and relaxed it. r²SCAN at 500 eV (PAW, Γ point, dipole correction) then relaxed it for up to 12 steps, towards 0.12 eV/Å. Atoms tagged 0 stayed where the potentials put them, and those tagged 2 moved as one body. The undoped stacks' and crystalline oxides' values were calculated beforehand in the DFT code, with the same PAW files. A threshold shift is the vacuum step of a blank, which is the same stack with a layer of HfO₂, less this stack's.", "check_against_measurements": "This method missed its check: for six elements, differences between mean shifts were 0.32 V off, where 0.25 was allowed and predicting no change gives 0.44. That supports a large change's direction, and not its size. The other quantities are unchecked. Measured with Ti alone, in other stacks: about +0.25 V for 1 nm of its oxide (Maeng et al., Applied Physics Letters 96, 082905, 2010). No measured shift was compared for V.", "limits": "There is no silicon channel, gate metal or fixed charge, and the layer was put at the interface by hand. The potentials have no explicit long-range electrostatics. PET-MAD's energies favour large dipoles more than r²SCAN's do, so it probably exaggerates differences between layers. The slab's free faces can set its gap. The melt's height is fixed by an assumed volume for each oxide, which the added thickness mostly repeats.", "note": "This is one small glass. Its step scatters from glass to glass by 0.6 to 1.2 V, depending on the layer, so only the mean of many is a prediction. A state's shares are as the DFT code divides it among the atoms, and another division would give other shares.", "zero_of_the_shifts": "The blank only adds HfO₂ to HfO₂, which should shift nothing, yet its vacuum step lies 0.26 ± 0.05 V from that of the stack with no layer, for an unknown cause. So the zero of these shifts is unsure by about that much, and those from the blank were mostly more negative than the measured ones. This layer's mean shift is negative from the blank and positive from the stack with no layer, so the calculation doesn't show which way it moves a threshold.", "threshold_shift_of_all_cells_V": {"mean": -0.222, "standard_error": 0.061, "cells": 125, "mean_from_the_stack_with_no_layer": 0.061}, "r2SCAN": {"vacuum_step_hafnia_less_silica_eV": -2.194, "slab_gap_eV": 2.477, "highest_filled_state_shares": {"Si": 0.04, "O": 0.96, "Hf": 0.0, "V": 0.01, "Ti": 0.0}, "lowest_empty_state_shares": {"Si": 0.01, "O": 0.27, "Hf": 0.01, "V": 0.69, "Ti": 0.02}, "threshold_shift_V": 0.798, "largest_force_left_eV_per_angstrom": 0.13, "dopants": {"Ti": {"effective_coordination_number": 4.27, "oxygen_bond_angstrom": 1.921, "share_of_its_oxygens_on_Si": 0.0, "share_of_its_oxygens_on_Hf": 0.55}, "V": {"effective_coordination_number": 3.88, "oxygen_bond_angstrom": 1.717, "share_of_its_oxygens_on_Si": 0.27, "share_of_its_oxygens_on_Hf": 0.36}}, "Si_O_Si_bridges": 45, "oxygens_on_one_Si": 6, "O_O_bonds": 0}, "structure_from_the_learned_potentials": {"cell_angstrom": [10.5, 10.5, 30.0], "elements": "Si O O Si O O O O O O O O O O Si O O O O Si O Si O Si O O O Si O O Si O Si Si O O O O O Si O O Si Si Si Si Si O O O O O O Si Si O O O Si Si Si Si O O O O O O Si Si O O O O Hf O O Hf Hf O O Hf O O O O O Hf Hf O O Hf Hf O O Hf O O O O O Hf O O O Hf Hf Hf O O Hf O O O Hf O O O O O O O O Hf O Hf Hf Hf Hf O O O O O O O O Hf Hf Hf Hf O O O V V O O O Ti O Ti O V V O V O O O O O V O O O O O O O O", "tags": "100111110011010010000000101011011001100100010100000110010011110011111001221221222221111112221121211121212221121212221122112211212111221212221111111111111111111111111111111", "positions_angstrom": [[5.297, 5.287, 10.018], [6.033, 1.217, 6.468], [3.886, 8.082, 8.784], [3.118, 4.879, 11.896], [0.917, 1.642, 11.73], [9.963, 7.115, 11.562], [0.287, 0.278, 9.56], [6.398, 4.213, 10.488], [4.447, 2.524, 8.194], [1.002, 2.716, 5.431], [2.918, 3.308, 12.415], [6.681, 6.633, 13.033], [8.086, 0.843, 8.154], [1.499, 7.655, 9.936], [3.244, 1.565, 8.724], [6.092, 9.52, 8.0], [1.702, 5.664, 11.768], [9.304, 9.105, 8.203], [6.905, 5.936, 6.196], [1.547, 9.244, 6.035], [5.449, 5.414, 8.447], [9.769, 4.477, 8.664], [0.288, 3.91, 7.563], [2.596, 6.413, 6.158], [7.664, 2.577, 11.988], [10.462, 9.365, 5.756], [8.772, 0.328, 10.655], [6.982, 0.121, 7.17], [9.623, 4.005, 14.778], [3.814, 4.774, 10.424], [2.14, 1.703, 6.046], [8.458, 5.11, 11.838], [5.261, 6.989, 12.338], [4.805, 9.402, 8.971], [7.857, 9.764, 6.102], [8.878, 3.526, 9.691], [4.741, 8.544, 12.621], [8.753, 5.523, 7.973], [1.642, 5.239, 5.56], [2.54, 1.863, 11.714], [5.622, 3.816, 6.295], [9.032, 7.354, 6.139], [8.516, 5.862, 6.409], [6.996, 1.605, 13.11], [4.952, 2.414, 6.644], [10.386, 0.492, 11.173], [9.152, 8.893, 6.567], [4.192, 6.049, 6.138], [2.104, 0.169, 5.494], [2.278, 7.878, 5.453], [9.487, 4.816, 5.548], [2.895, 2.058, 10.169], [7.016, 8.621, 15.846], [5.515, 5.344, 6.811], [2.284, 7.912, 8.535], [5.21, 9.758, 10.48], [2.138, 6.531, 7.713], [2.01, 1.713, 7.682], [9.195, 0.012, 9.073], [9.048, 9.794, 13.429], [0.693, 6.449, 10.738], [7.887, 3.856, 10.998], [3.814, 0.082, 8.562], [1.738, 9.137, 7.638], [0.198, 5.351, 9.669], [10.361, 10.048, 12.5], [5.508, 6.742, 10.73], [3.366, 0.487, 12.169], [4.758, 10.074, 12.001], [0.465, 4.179, 5.973], [3.65, 2.209, 5.696], [4.13, 5.848, 12.774], [7.319, 10.092, 24.503], [2.072, 3.08, 24.52], [7.422, 8.322, 20.495], [2.072, 10.085, 24.508], [4.515, 6.577, 24.569], [2.215, 8.305, 20.414], [5.944, 3.081, 23.028], [9.759, 3.084, 24.566], [7.319, 3.088, 24.496], [0.699, 10.086, 23.036], [9.761, 6.588, 24.56], [1.638, 9.347, 16.556], [8.691, 9.863, 20.403], [0.935, 10.137, 20.916], [3.67, 3.166, 20.626], [5.105, 2.988, 19.121], [7.576, 4.963, 20.39], [2.071, 6.588, 24.518], [4.515, 3.075, 24.564], [0.701, 3.087, 23.045], [2.399, 4.811, 20.439], [1.056, 3.089, 20.765], [10.084, 4.835, 22.751], [4.829, 10.062, 19.206], [2.108, 8.333, 22.556], [3.82, 1.351, 18.923], [5.102, 6.96, 17.086], [1.662, 4.818, 15.104], [7.356, 8.335, 22.551], [10.31, 6.47, 18.833], [10.082, 8.337, 22.745], [0.919, 6.533, 20.83], [2.111, 4.838, 22.563], [8.614, 8.336, 24.133], [3.363, 1.328, 24.141], [7.574, 1.172, 20.462], [5.521, 2.633, 17.063], [7.357, 4.843, 22.547], [2.427, 1.369, 20.429], [4.514, 10.078, 24.567], [9.236, 4.468, 19.453], [9.76, 10.086, 24.559], [8.61, 1.336, 24.13], [7.354, 1.336, 22.545], [7.116, 4.47, 15.975], [6.215, 6.573, 20.914], [10.083, 1.339, 22.746], [4.828, 1.329, 22.745], [3.49, 6.509, 20.632], [6.283, 1.21, 19.011], [4.833, 4.832, 22.754], [3.363, 8.327, 24.142], [6.563, 3.078, 20.792], [4.892, 6.605, 19.137], [8.611, 4.835, 24.133], [10.269, 10.294, 19.19], [5.945, 10.081, 23.034], [1.123, 7.547, 14.614], [9.864, 5.328, 16.928], [0.614, 8.374, 19.055], [2.107, 1.34, 22.557], [4.831, 8.329, 22.751], [1.133, 1.218, 18.846], [7.321, 6.587, 24.512], [8.65, 6.833, 19.96], [0.702, 6.586, 23.042], [5.95, 6.582, 23.039], [3.366, 4.829, 24.147], [0.112, 3.063, 18.718], [6.16, 10.061, 20.938], [4.92, 9.763, 17.115], [3.725, 4.803, 18.537], [2.169, 8.014, 15.872], [8.523, 6.752, 12.67], [5.892, 0.543, 12.602], [3.858, 8.261, 15.215], [4.206, 4.341, 15.73], [2.558, 4.622, 16.877], [9.268, 2.719, 17.142], [0.365, 5.91, 15.277], [6.211, 4.876, 18.971], [5.268, 8.398, 16.245], [8.672, 8.943, 16.401], [6.217, 2.497, 14.272], [5.682, 3.497, 15.674], [9.28, 6.425, 14.099], [1.692, 6.574, 16.894], [3.422, 10.063, 20.694], [8.225, 8.564, 12.805], [9.284, 1.692, 19.634], [8.866, 4.065, 16.206], [9.526, 9.379, 14.954], [1.17, 4.939, 18.829], [8.21, 0.675, 13.666], [3.6, 8.302, 18.932], [6.172, 8.339, 19.0], [8.913, 10.134, 17.573], [9.352, 7.624, 17.15], [1.717, 3.181, 17.228]]}, "structure_after_r2SCAN": {"cell_angstrom": [10.5, 10.5, 30.0], "elements": "Si O O Si O O O O O O O O O O Si O O O O Si O Si O Si O O O Si O O Si O Si Si O O O O O Si O O Si Si Si Si Si O O O O O O Si Si O O O Si Si Si Si O O O O O O Si Si O O O O Hf O O Hf Hf O O Hf O O O O O Hf Hf O O Hf Hf O O Hf O O O O O Hf O O O Hf Hf Hf O O Hf O O O Hf O O O O O O O O Hf O Hf Hf Hf Hf O O O O O O O O Hf Hf Hf Hf O O O V V O O O Ti O Ti O V V O V O O O O O V O O O O O O O O", "tags": "100111110011010010000000101011011001100100010100000110010011110011111001221221222221111112221121211121212221121212221122112211212111221212221111111111111111111111111111111", "positions_angstrom": [[5.353, 5.191, 10.02], [6.033, 1.217, 6.468], [3.886, 8.082, 8.784], [3.169, 4.785, 11.896], [0.992, 1.478, 11.772], [9.988, 6.913, 11.577], [0.322, 0.343, 9.436], [6.398, 4.017, 10.393], [4.447, 2.524, 8.194], [1.002, 2.716, 5.431], [2.96, 3.224, 12.422], [6.677, 6.592, 13.312], [8.086, 0.843, 8.154], [1.508, 7.624, 9.95], [3.244, 1.565, 8.724], [6.092, 9.52, 8.0], [1.753, 5.572, 11.754], [9.304, 9.105, 8.203], [6.905, 5.936, 6.196], [1.547, 9.244, 6.035], [5.449, 5.414, 8.447], [9.769, 4.477, 8.664], [0.288, 3.91, 7.563], [2.596, 6.413, 6.158], [7.772, 2.365, 11.829], [10.462, 9.365, 5.756], [8.863, 0.229, 10.638], [6.982, 0.121, 7.17], [10.055, 3.629, 14.571], [3.86, 4.714, 10.424], [2.14, 1.703, 6.046], [8.329, 4.964, 11.874], [5.325, 6.858, 12.443], [4.805, 9.402, 8.971], [7.857, 9.764, 6.102], [8.911, 3.487, 9.66], [4.755, 8.422, 12.596], [8.753, 5.523, 7.973], [1.642, 5.239, 5.56], [2.612, 1.769, 11.74], [5.622, 3.816, 6.295], [9.032, 7.354, 6.139], [8.516, 5.862, 6.409], [7.283, 1.3, 12.938], [4.952, 2.414, 6.644], [10.51, 0.373, 11.066], [9.152, 8.893, 6.567], [4.192, 6.049, 6.138], [2.104, 0.169, 5.494], [2.278, 7.878, 5.453], [9.487, 4.816, 5.548], [2.895, 1.997, 10.187], [7.825, 7.906, 15.683], [5.515, 5.344, 6.811], [2.284, 7.912, 8.535], [5.25, 9.695, 10.47], [2.138, 6.531, 7.713], [2.01, 1.713, 7.682], [9.217, 0.02, 9.033], [9.364, 9.53, 13.248], [0.763, 6.371, 10.727], [7.883, 3.714, 10.933], [3.814, 0.082, 8.562], [1.738, 9.137, 7.638], [0.234, 5.308, 9.657], [10.583, 9.697, 12.187], [5.681, 6.559, 10.856], [3.52, 0.448, 12.195], [4.847, 9.949, 12.006], [0.465, 4.179, 5.973], [3.65, 2.209, 5.696], [4.161, 5.728, 12.801], [8.134, 9.352, 24.242], [2.886, 2.341, 24.259], [8.198, 7.598, 20.223], [2.886, 9.346, 24.247], [5.329, 5.838, 24.308], [3.01, 7.582, 20.152], [6.758, 2.342, 22.768], [10.573, 2.345, 24.305], [8.133, 2.349, 24.236], [1.513, 9.347, 22.776], [10.575, 5.849, 24.299], [2.388, 8.794, 16.454], [9.472, 9.143, 20.196], [1.736, 9.433, 20.664], [4.433, 2.428, 20.388], [5.836, 2.257, 18.89], [8.336, 4.233, 20.13], [2.886, 5.849, 24.258], [5.329, 2.336, 24.303], [1.515, 2.348, 22.784], [3.165, 4.085, 20.159], [1.838, 2.364, 20.501], [10.898, 4.096, 22.49], [5.598, 9.322, 18.906], [2.922, 7.594, 22.296], [4.564, 0.607, 18.664], [5.947, 6.235, 16.831], [2.026, 4.401, 15.056], [8.17, 7.596, 22.291], [11.121, 5.79, 18.575], [10.897, 7.598, 22.484], [1.698, 5.782, 20.546], [2.925, 4.099, 22.303], [9.428, 7.597, 23.873], [4.178, 0.589, 23.881], [8.319, 0.441, 20.186], [6.01, 2.033, 16.83], [8.172, 4.104, 22.287], [3.182, 0.636, 20.158], [5.329, 9.339, 24.306], [10.019, 3.694, 19.319], [10.575, 9.347, 24.299], [9.425, 0.596, 23.87], [8.169, 0.597, 22.284], [7.667, 3.948, 15.956], [7.004, 5.85, 20.663], [10.897, 0.6, 22.486], [5.642, 0.59, 22.484], [4.267, 5.804, 20.418], [7.034, 0.492, 18.718], [5.647, 4.093, 22.493], [4.178, 7.588, 23.881], [7.332, 2.338, 20.543], [5.646, 5.868, 18.9], [9.425, 4.096, 23.873], [11.03, 9.574, 18.957], [6.76, 9.342, 22.773], [1.611, 7.047, 14.531], [10.389, 4.676, 16.846], [1.356, 7.678, 18.855], [2.922, 0.601, 22.296], [5.646, 7.59, 22.49], [1.876, 0.511, 18.586], [8.135, 5.848, 24.252], [9.374, 6.119, 19.566], [1.516, 5.847, 22.781], [6.764, 5.843, 22.778], [4.181, 4.09, 23.886], [0.804, 2.325, 18.432], [6.935, 9.339, 20.664], [5.693, 8.919, 16.809], [4.424, 4.129, 18.361], [2.768, 7.41, 15.761], [8.632, 6.542, 12.709], [6.103, 0.271, 12.593], [4.429, 7.43, 15.075], [4.716, 3.938, 15.586], [3.048, 4.026, 16.673], [9.913, 2.065, 16.86], [0.702, 5.527, 15.167], [6.954, 4.13, 18.73], [6.01, 7.587, 15.878], [9.44, 8.325, 16.093], [6.618, 2.202, 14.144], [6.184, 3.088, 15.573], [9.509, 6.14, 14.049], [2.304, 6.048, 16.87], [4.212, 9.312, 20.411], [8.364, 8.35, 12.827], [10.019, 0.948, 19.345], [9.407, 3.467, 16.05], [10.056, 9.157, 14.695], [1.913, 4.197, 18.53], [8.563, 0.442, 13.459], [4.346, 7.548, 18.643], [6.91, 7.612, 18.772], [9.611, 9.337, 17.431], [10.326, 6.97, 16.596], [2.324, 2.488, 16.892]]}, "run_times": ["melt and quench of 2 cells with the learned potential PET-MAD, 64 runs (171 atoms): 2,806 to 5,474 s each on 4 vCPUs (AMD EPYC, Intel Xeon).", "r²SCAN relaxation, 127 runs (171 atoms): 115 to 875 s each on 16 vCPUs (AMD EPYC, Intel Xeon).", "HSE06 single point, 4 runs (171 atoms): 516 to 1,240 s each on 16 vCPUs (AMD EPYC, Intel Xeon)."]}